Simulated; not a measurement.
{"formula": "Cs2NaAlBr6", "space_group": "P-3m1", "property": "effective masses", "method": {"name": "r²SCAN+rVV10 without spin–orbit coupling or phonons, as the bare bands' conductivity masses, averaged over each edge's carriers at 300 K", "program": "The DFT code and BoltzTraP2 26.3.1", "known_error": "In our tests against HSE06 with spin–orbit coupling, r²SCAN's mean masses were 8% off for the electrons of 12 semiconductors and 13% off for the holes of nine, which were mostly too light."}, "notes": ["A carrier's mass is the harmonic mean over directions.", "The distance to the next band is the least at one k-point, among the states within 0.1 eV of the edge.", "The remaining notes are on the crystal's structure and ground state.", "The gap of a halide in r²SCAN+rVV10 is typically 25 to 35% too narrow, by our tests."], "structure": {"cell": {"a": 7.492, "c": 6.697}, "sites": [["Cs", "2d", "1/3", "2/3", 0.2563], ["Na", "1a", 0, 0, 0], ["Al", "1b", 0, 0, 0.5], ["Br", "6i", 0.1606, 0.8394, 0.7143]], "relaxed_in": "r²SCAN+rVV10", "starting_structure": "a calculated one from the Alexandria database"}, "values": {"electron_mass_mₑ": 0.53, "electron_masses_by_direction_mₑ": {"in the ab plane": 0.43, "along c": 1.0}, "electron_density_of_states_mass_mₑ": 0.54, "effective_density_of_conduction_states_at_300_K_per_cm3": 1e+19, "conduction_bottom_at": "Γ", "distance_to_the_next_conduction_band_eV": 1.85, "hole_mass_mₑ": 1.9, "hole_masses_by_direction_mₑ": {"in the ab plane": 1.5, "along c": 4.5}, "hole_density_of_states_mass_mₑ": 1.9, "effective_density_of_valence_states_at_300_K_per_cm3": 6.3e+19, "valence_top_at": "Γ", "distance_to_the_next_valence_band_eV": 0.07}, "ground_state": {"method": "r²SCAN+rVV10", "program": "dft", "energy_above_hull_meV_per_atom": 26, "magnetic_order": "none"}, "run_times": {"this_property": ["r²SCAN+rVV10 single point with band energies (10 atoms, 36 k-points, bands at 27 k-points): 21 s on 4 vCPUs (Intel Xeon).", "r²SCAN+rVV10 single point with band energies, 4 runs (10 atoms, 36 k-points): from 8 s (bands at 138 k-points) to 20 s (bands at 320 k-points) on 16 vCPUs, summing to 51 s.", "BoltzTraP2, band interpolation and Boltzmann transport (10 atoms, 6 bands, 297 irreducible k-points): 4 s on 4 vCPUs (AMD EPYC).", "Together these used 15 vCPU-minutes."]}}